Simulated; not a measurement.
{"series": "Fluorite oxides with 2 Ca on cation sites and 2 anion vacancies, in a cell of 32 formula units, as a (111) film at +2% strain", "what_changes": "the host", "about": "These values are gathered from the members' own records, and the series may have further members that aren't given here. A pair of members is compared in the methods that have both. The methods disagree on it if two put it in opposite orders, each by more than any stated margin, and it's otherwise too close to tell if one is within that margin. Signs are counted likewise. A percentage is null where the mean size is within the margin. Agreement between methods doesn't show that they're right.", "quantities": [{"quantity": "the monoclinic (P2₁/c) phase's energy over that of the polar phase in the film's named orientation, in meV per formula unit"}, {"quantity": "the tetragonal (P4₂/nmc) phase's energy over that of the polar phase in the film's named orientation, in meV per formula unit"}, {"quantity": "the best-oriented polar phase's energy over that of the polar phase in the film's named orientation, in meV per formula unit"}, {"quantity": "the polar phase's gap, in eV", "methods_and_checks": ["DFT, from structures that the learned potential PET-MAD proposed. Each semilocal functional has its own relaxations, and any other method is a single point on those of r²SCAN+rVV10. A film is a bulk cell, strained from its own composition's stress-free polar phase. The gap counts a defect's level. The nearest checks against measurements follow. The HSE06 gap, against a film of Hf0.5Zr0.5O2: 6% too high on 1 value (mark 10%). This met our marks."], "members": [{"member": "Hf0.5Zr0.5O2"}, {"member": "HfO2"}, {"member": "ZrO2", "note": "No value, as the polar phase relaxed to a structure nearer to the tetragonal phase."}], "agreement": {"margin": 0.03, "all methods": {"on_each_member's_sign": {"agree": 2, "disagree": 0}, "on_each_pair's_order": {"agree": 0, "disagree": 0, "too_close_to_tell": 1}}}}, {"quantity": "the barrier to uniform reversal across the cation planes, in meV per formula unit"}, {"quantity": "the barrier on the lowest free path found, in meV per formula unit"}, {"quantity": "the polarisation that reverses across the cation planes, in μC/cm²", "methods_and_checks": ["DFT, from structures that the learned potential PET-MAD proposed. Each semilocal functional has its own relaxations, and any other method is a single point on those of r²SCAN+rVV10. A film is a bulk cell, strained from its own composition's stress-free polar phase. The nearest checks against measurements follow, for r²SCAN+rVV10. The polarisation by the tetragonal route, against spontaneous ones inferred from Y-doped HfO2 films: 12% off on 3 values (mark 20%). This met our marks. That polarisation, against √3 times the remanent one of (111) HfO2 films with Ce, Y or Zr: 2.1 times as large on 5 values (mark 20%); the changes are 46% off; 2 of 2 go the right way. This missed our marks. A remanent value counts only the part of a film that is polar and switches."], "members": [{"member": "Hf0.5Zr0.5O2"}, {"member": "HfO2"}, {"member": "ZrO2", "note": "No value, as the polar phase relaxed to a structure nearer to the tetragonal phase."}], "agreement": {"margin": 0.3, "all methods": {"on_each_member's_sign": {"agree": 2, "disagree": 0}, "on_each_pair's_order": {"agree": 0, "disagree": 0, "too_close_to_tell": 1}}}}]}